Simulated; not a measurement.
{"formula": "Dy2Be2GeO7", "space_group": "P-42_1m", "property": "surface energy and band edges", "of": {"face": "(1 0 1)", "termination": "Dy, with O at 0.09 Å beneath it as cut"}, "method": {"name": "r²SCAN on a slab, with HSE06 for the band edges that are marked so", "program": "our DFT code", "known_error": "In our tests on ten faces, ionisation energies were on average 0.4 eV off in HSE06 and 0.8 in r²SCAN, and up to 1.1 and 1.7 too low (MgO), and seven faces' affinities 0.3 and 0.4 eV off on average, and up to 0.9 and 1.2; the surface energy is untested."}, "notes": ["The band edges are the crystal's own, and leave out the face's states in the gap.", "The cut breaks 12.3 Dy–O (2.34 to 2.44 Å), 3.1 Be–O (1.58 Å) and 3.1 Ge–O (1.74 Å) bonds per nm², for the two new faces together.", "The band edges leave out the 4f levels of Dy, which may really lie in the gap and set the ionisation energy or the affinity.", "The slab is bare and stoichiometric. A learned potential (PET-OMat) chose its cut and starting positions, from which r²SCAN relaxed it, with its middle held. A reconstruction may have been missed.", "The remaining notes are on the crystal's structure and ground state.", "Dy is calculated as trivalent, with its 4f electrons held in the core, so their moment and levels are left out. Its PAW file is pslibrary's, regenerated with an added f projector that was set by agreement with VASP.", "The gap in r²SCAN is usually too narrow, but the 4f levels that are left out, above all Pr's and Tb's, can really lie inside a wide gap, and make the real one narrower still."], "structure": {"cell": {"a": 7.382, "c": 4.777}, "sites": [["Dy", "4e", 0.1582, 0.6582, 0.4945], ["Be", "4e", 0.3648, 0.8648, 0.0479], ["Ge", "2a", 0, 0, 0], ["O", "2c", 0, 0.5, 0.8145], ["O", "4e", 0.3578, 0.8578, 0.7177], ["O", "8f", 0.0811, 0.1712, 0.7832]], "relaxed_in": "r²SCAN", "starting_structure": "a measured one from the Crystallography Open Database", "slab": {"atoms": 120, "thickness_A": 20.1, "surface_cell": {"a": 7.38, "b": 8.79, "gamma": 90.0}}}, "values": {"surface_energy_J_per_m2": 1.7, "ionisation_energy_eV": 6.79, "electron_affinity_eV": 1.5, "ionisation_energy_hse06_eV": 7.52, "electron_affinity_hse06_eV": 1.18, "gap_at_face_eV": 4.52, "filled_surface_states_above_valence_top_eV": 0.77, "tensile_surface_stress_averaged_over_directions_N_per_m": -0.2, "outer_atoms_move_out_from_slab_middle_A": {"Dy": -0.23}}, "ground_state": {"method": "r²SCAN", "program": "our DFT code", "energy_above_hull_meV_per_atom": 0, "magnetic_order_without_4f_moments": "none"}, "notes_on_the_results": {"notes": ["Another cut of this face gives 1.81 J/m²."]}, "run_times": {"this_property": ["The learned potential PET-OMat, first guess at the structure, which DFT may not use (24 atoms): 10 s on 4 vCPUs (AMD EPYC).", "The learned potential PET-OMat, screening and relaxations of candidate slabs, 4 runs (at most 128 atoms): from 2.2 min (1 face) to 10 min (12 faces) on 16 vCPUs (AMD EPYC), summing to 20 min.", "Our DFT code, r²SCAN relaxation in a fixed cell, 8 runs (cell with vacuum): from 25 s (48 atoms, 12 k-points, 5 steps) to 2.1 min (96 atoms, 6 k-points, 8 steps) on 16 vCPUs (AMD EPYC), summing to 8.1 min.", "Our DFT code, r²SCAN single point, 14 runs: from 11 s (72 atoms, 4 k-points, cell with vacuum) to 3.6 min (72 atoms, 72 k-points, cell with vacuum) on 16 vCPUs (AMD EPYC), summing to 11 min.", "Our DFT code, r²SCAN single point, 5 runs: from 21 s (24 atoms, 50 k-points) to 33 s (48 atoms, 6 k-points, cell with vacuum) on 4 vCPUs (AMD EPYC), summing to 2.0 min.", "Our DFT code, r²SCAN single point with band energies, 4 runs (cell with vacuum): from 60 s (72 atoms, 15 k-points, bands at 22 k-points) to 2.6 min (144 atoms, 6 k-points, bands at 14 k-points) on 16 vCPUs (AMD EPYC), summing to 7.6 min.", "Our DFT code, r²SCAN single point with band energies, 2 runs (24 atoms, bands at 1 k-point): 14 s (36 k-points) and 14 s (45 k-points) on 4 vCPUs (AMD EPYC).", "Our DFT code, HSE06 single point with band energies (24 atoms, 36 k-points, bands at 2 k-points): 82 s on 16 vCPUs (AMD EPYC).", "Our DFT code, HSE06 single point, 3 runs (cell with vacuum): from 5.2 min (48 atoms, 6 k-points) to 88 min (72 atoms, 4 k-points) on 16 vCPUs (AMD EPYC), summing to 3.0 h.", "Our DFT code, HSE06 single point (96 atoms, 2 k-points, cell with vacuum): 11 min on 32 vCPUs (AMD EPYC).", "Together these used 67 vCPU-hours.", "These runs were for 5 cuts of its faces together."]}}